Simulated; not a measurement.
{"formula": "MnSn2I6", "space_group": "P-31m", "property": "relaxed structure and formation energy", "method": {"name": "r²SCAN+U+rVV10 (U = 1.7 eV on Mn)", "program": "our DFT code", "known_error": "On oxides and halides with a U in our tests, it missed measured formation enthalpies by 0.03 eV per atom and volumes by 2% on average. Its competing phases and elements may have used any of our builds. Put on one zero, their energies agreed within 0.13 meV per atom in nine of ten, but about one magnetic run in fifty ended in another state."}, "notes": ["A learned potential took the relaxation's first steps, and DFT finished it. No distortion of lower symmetry was looked for, except any that an order of spins or orbitals brings, so the crystal may be unstable against one.", "The values with spin–orbit coupling rest on a further run, with no atom moved and the spins started along c. All the others leave it out. In our tests on six compounds, our DFT code and VASP differed by 0.01 eV per atom on average in the coupling's effect on the formation energy.", "The hull is built from a list of measured and predicted phases of these elements, in the same method. Most of those were relaxed by a learned potential and then loosely by DFT, which in a few left the potential's cell as it was.", "The energies of the metals with a U, and of O₂, F₂ and Cl₂, each have a shift that is fitted to measured formation enthalpies.", "Our list of phases has no other structure of this formula, so none was compared.", "Its gap is called direct or indirect in the zone of the magnetic cell, which is twice as large as the crystal's primitive cell and folds its bands.", "In our tests on five chlorides and bromides, the gap in r²SCAN with a U was up to 1.5 eV too narrow.", "With spin–orbit coupling a gap in r²SCAN+U+rVV10 is usually too narrow, so it needn't be nearer the real one than the gap without.", "r²SCAN+U+rVV10 can choose the wrong magnetic order, or give one to a crystal that really has none."], "caution": "Some of these results are doubtful; see the notes after them.", "values": {"formation_energy_eV_per_atom": -0.621, "energy_above_hull_meV_per_atom": 10, "band_gap_eV": 2.3, "gap_is_direct": true, "least_direct_gap_eV": 2.3, "density_g_per_cm3": 5.01, "volume_Å3_per_atom": 38.82, "magnetic_order": "antiferromagnetic", "kind_of_order_is_decided_in_this_method": true, "net_moment_μB_per_formula_unit": 0.0, "formation_energy_with_spin_orbit_eV_per_atom": -0.602, "band_gap_with_spin_orbit_eV": 2.19, "dimensions_of_bonding": 2, "is_polar": false, "nearest_neighbours_Å": {"Mn–I": 2.95, "Sn–I": 3.17}, "neighbours": {"Mn": "6 I at 2.95 Å [MnI₆ octahedron]", "Sn": "6 I at 3.17 Å [SnI₆ octahedron, angles 84 to 92°]", "I": "1 Mn at 2.95 Å and 2 Sn at 3.17 Å"}, "lowest_mixture_of_other_formulas": [{"formula": "SnI2", "space_group": "P3m1", "share_of_atoms": 0.667, "formation_energy_eV_per_atom": -0.523, "structure_is_by_analogy": true}, {"formula": "MnI2", "space_group": "P-3m1", "share_of_atoms": 0.333, "formation_energy_eV_per_atom": -0.848, "structure_is_from": "the Materials Project"}], "energy_above_that_mixture_meV_per_atom": 10}, "structure": {"cell": {"a": 7.619, "c": 6.951}, "sites": [["Mn", "1a", 0, 0, 0], ["Sn", "2c", "1/3", "2/3", 0], ["I", "6k", 0.3101, 0, 0.2536]], "relaxed_in": "r²SCAN+U+rVV10 (U = 1.7 eV on Mn)", "before_relaxation": {"source": "a calculated one from the Alexandria database", "space_group": "P-31m", "cell": {"a": 7.74, "c": 7.543}, "sites": [["Mn", "1a", 0, 0, 0], ["Sn", "2c", "1/3", "2/3", 0], ["I", "6k", 0.306, 0, 0.2305]]}}, "notes_on_the_results": {"notes": ["The lowest orders that were compared lie within 1 meV per magnetic atom of each other, so in this method the crystal would order only below about 10 K, if at all, unless other pairs of spins couple more strongly.", "Through its 6 I, Mn shares edges with 6 Sn. Through its 6 I, Sn shares edges with 3 Mn and 3 Sn.", "The strongest bonds, judged by their lengths, form layers, and the shortest contact between those is I–I at 4.16 Å.", "The formation energy is relative to Mn's fitted energy, grey Sn and solid I₂.", "Occupations of the d shells' natural orbitals, out of 1 for each spin, with U = 1.7 eV on Mn: Mn, majority 1.00 × 5 and minority 0.10 × 2, 0.02 × 3.", "Its band edges weren't searched for again with spin–orbit coupling, so its gap with that may be too wide."]}, "run_times": {"relaxation_and_ground_state": ["The learned potential PET-OMat, first guess at the structure, which DFT may not use (9 atoms): 8 s on 4 vCPUs (Intel Xeon).", "Our DFT code, r²SCAN+U+rVV10 single point, 10 runs (spin-polarised): from 8 s (9 atoms, 3×3×3 k-mesh) to 26 s (18 atoms, 32 k-points, light settings) on 4 vCPUs, summing to 2.6 min.", "Our DFT code, r²SCAN+U+rVV10 relaxation, 3 runs (9 atoms, spin-polarised): from 8 s (150 k-points, 2 steps) to 13 s (192 k-points, 2 steps) on 16 vCPUs (AMD EPYC), summing to 30 s.", "Our DFT code, r²SCAN+U+rVV10 relaxation (9 atoms, 36 k-points, spin-polarised, 2 steps): 11 s on 4 vCPUs (AMD EPYC 9R45).", "Our DFT code, r²SCAN+U+rVV10 relaxation (18 atoms, 96 k-points, spin-polarised, 2 steps): 4 s on one H100 GPU.", "Our DFT code, r²SCAN+U+rVV10 single point with band energies, 2 runs (18 atoms, 96 k-points, spin-polarised): 49 s (bands at 17 k-points) and 57 s (bands at 60 k-points) on 16 vCPUs (AMD EPYC).", "Our DFT code, r²SCAN+U+rVV10 single point with band energies (18 atoms, 96 k-points, bands at 33 k-points, spin-polarised): 4 s on one H100 GPU.", "Our DFT code, r²SCAN+U+rVV10 single point with band energies (18 atoms, 12 k-points, bands at 11 k-points, spin-polarised): 51 s on 4 vCPUs (Intel Xeon Platinum 8488C).", "Our DFT code, r²SCAN+U+rVV10+SOC single point with band energies (18 atoms, 12 k-points, bands at 11 k-points): 4.4 min on 16 vCPUs (AMD EPYC).", "Together these used 2.0 vCPU-hours and 8 s of an H100."]}}